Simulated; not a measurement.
{"what": "the In 3d and O 1s XPS lines at a defect", "defect": "In in place of Al", "place": "2.1 Å into the amorphous Al₂O₃ from interface 1, amorphous InGaZn₄O₇ under amorphous Al₂O₃", "stack": "amorphous Al₂O₃ on amorphous InGaZn₄O₇", "series": ["XPS lines: In on the Al site of amorphous Al₂O₃ in a stack of amorphous Al₂O₃ on amorphous InGaZn₄O₇, by its depth at interface 1, amorphous InGaZn₄O₇ under amorphous Al₂O₃"], "model": "The clean cell has 273 atoms and is 11.0 × 11.0 Å in the plane. It repeats 14 Å of amorphous InGaZn₄O₇ and 11 Å of amorphous Al₂O₃, with no vacuum. The periodic stack has 14 Å of amorphous InGaZn₄O₇ and 11 Å of amorphous Al₂O₃, with two abrupt interfaces and no hydrogen. Both glasses were melted and quenched together, with walls to keep their cations from mixing, on the learned potential NEP89, and then annealed on the learned potential PET-MAD, while a restraint kept the layers from polarising along the normal. This one was chosen from 10 that r²SCAN relaxed, by their energies, gaps, built-in fields and odd coordinations. r²SCAN aged it by keeping whichever of 490 local disturbances lowered it, and relaxed its atoms and its period at a fixed area. The disorder of so small a cell leaves a built-in field of about 0.6 V/nm in the amorphous Al₂O₃, in r²SCAN. It is one model of many possible local structures.", "method": "XPS binding energies by ΔSCF in VASP 6.6.1, with plane waves to 420 eV and PAW potentials, in the screened hybrid HSE06, the meta-GGA r²SCAN and the GGA PBEsol, each self-consistent. A binding energy is the total energy with one core electron taken from one atom, less the ground state's, with the atoms held. The valence electrons relax about the hole. The hole is spherical and has no spin, and the other core electrons are frozen, so there are no multiplets, spin–orbit splittings, satellites or widths. The structures were relaxed beforehand in our DFT code's HSE06. The runs have the one k-point (¼, ¼, ¼). The electron leaves the cell, and the hole's periodic images are removed by this study's own solution of Komsa and Pasquarello's model, with the layers' calculated optical permittivities. That leaves a lone hole at its nearest interface, with the thick layer on each side going on for ever, and with any layer of under 8.5 Å between them as it is. No layer has free carriers. The defect has the lowest form that a search found near its site, from starts that were built by rule or proposed by learned potentials. It's named as it was built, and its bonds show what it became. Only a few of the added and near atoms have a hole. Most near ones were picked for a bond to an added atom or for the largest change of their potential in our DFT code, so they aren't typical. Each charge has the spin that a search for lower electronic states found in our DFT code, and keeps it with the hole. Of the charges that stayed at the defect, those given are up to three that HSE06 has lowest as the Fermi level crosses the upper half of the gap of amorphous InGaZn₄O₇, with the one at its top, and the neutral one of a bare O vacancy. None under −4 was tried, and those over +4 only for some impurities and added protons. The defect's own images are removed by that model too, with static permittivities, and its cell is lined up with the clean stack at the far atoms. The PAW files are Al_GW, Ga_d, In_d, O and Zn. VASP's warning from BRMIX comes once, as a charged cell's run starts from neutral atoms' densities, and is harmless there. Where mixing didn't settle, a run went on by direct minimisation, and any error from FEXCP is that first try's.", "known_errors": "Against measurements, this study's HSE06 values (r²SCAN's at metals) were off on average by 0.32 eV (28.4%) in 55 shifts of atoms at interfaces or defects (with the right sign in 50 of the 51 of 0.3 eV or more), 0.33 eV (12.1%) in 16 shifts between layers (with the right sign in 16 of the 16 of 0.3 eV or more) and 0.42 eV (42% of a typical shift of 1 eV) in 38 lines counted from another element's or from a metal's Fermi level. Our marks are 25% with nine right signs in ten for each of the first two groups, and 0.5 eV for the third. By those, the first misses. Without GeO₂'s values, whose miss led us to change Ge's PAW file, the first group was 0.29 eV (26.6%) off, and the first misses. 49 more measured values have no calculated one. A measured peak's assignment to a bonding is itself often inferred, and some were measured on another shell, as Ga's and Ge's 3d. Of the shifts in the first two groups, In's 2 were 0.20 eV (41%) off, too small; O's 12 were 0.50 eV (32.1%) off. As a test of the frozen core, HSE06's shifts between gas molecules were set against all-electron ΔSCF in PySCF: In 3d was, in one shift, within 0.01 eV (1%); O 1s was, on average over 15 shifts, 0.02 eV (1%) off. In r²SCAN, a cell of twice the area moved six shifts in three clean stacks by up to 0.04 eV (4% of a shift of 1 eV), and a 4 × 4 mesh of k-points by up to 0.01. A shift between two layers includes this model's interface dipole. Its error can only be judged from the band offsets, which have the functional's own error too. Over this study's defects the size checks average 0.02, 0.03 and 0.07 eV at charges 0, ±1 and ±2 (about 9, 3 and 6% of the initial-state changes), though far-reaching forms have none. At ±3 and ±4, where few have one, the correction for the defect's images averages 0.4 eV (25%). No higher charge has one, so those are the least sure. ", "conventions": "A shift is positive where the binding energy is higher, and counts from a layer's mean line in the clean stack: In 3d and O 1s from that of the amorphous InGaZn₄O₇ and O 1s from that of the amorphous Al₂O₃. A mean line is that of the layer's regular inner atoms, with their mean initial state and the mean screening of up to three of them. A shift's initial-state part is that of the core's Kohn–Sham level in the ground state, and its final-state part is the rest, which comes from how the hole is screened. Where both layers have an element, each atom's shift counts from the layer in which it lies. No shift between the two layers is given, since this model's interface dipole is probably far from a real stack's. Each binding energy is calculated as a difference from the same line in a gas, and put on an absolute scale by the measured O 1s at 539.9 eV in H₂O (as given in Huang, J. Chem. Theory Comput., 20, 7990, 2024). A shift uses no measured value. The valence edge of amorphous InGaZn₄O₇ is its bulk's, at the layer's middle in the clean stack, in each functional's own bands, and a crystal's includes spin–orbit coupling. Its distance from this cell's last filled level is our DFT code's, with r²SCAN's for PBEsol. A measurement from the Fermi level is higher by that level's height over the edge. An IAO charge is an atom's charge in our DFT code's intrinsic atomic orbitals, in HSE06, without the hole. Atoms keep their numbers in the clean stack. A depth counts from the plane that divides two layers, which an interface's own atoms can lie on either side of. Interface 1 is amorphous InGaZn₄O₇ under amorphous Al₂O₃. Interface 2 is amorphous InGaZn₄O₇ over amorphous Al₂O₃. Added atoms follow the last. A change is an atom's binding energy with the defect, less its own in the clean stack. Places in Å count from the defect's centre, with z across the layers. A size check is what a cell of twice the area, relaxed again, would add to a line's initial-state part, going by the potential at that atom in our DFT code's HSE06. The values don't include it.", "mean_lines_of_the_clean_stack": [{"line": "In 3d", "layer": "amorphous InGaZn₄O₇", "inner_atoms": 8, "of_which_a_hole_counts_in_the_mean": 3, "shift_eV": "the zero", "In 3d binding energy from the valence edge of amorphous InGaZn₄O₇, less that of gaseous InCl₃ from the vacuum, eV": {"HSE06": -10.81, "r²SCAN": -10.08, "PBEsol": -9.91}, "standard_deviation_of_their_initial_state_shifts_in_PBEsol_eV": 0.33, "slope_of_the_layer's_initial_state_shifts_along_z_in_PBEsol_eV_per_nm": -0.35, "part of the line that is screening by the other layers, in the continuum model, eV": 0.03}, {"line": "O 1s", "layer": "amorphous InGaZn₄O₇", "inner_atoms": 42, "of_which_a_hole_counts_in_the_mean": 3, "shift_eV": "the zero", "O 1s binding energy from the valence edge of amorphous InGaZn₄O₇, eV": {"HSE06": 527.95, "r²SCAN": 528.76, "PBEsol": 529.07}, "standard_deviation_of_their_initial_state_shifts_in_PBEsol_eV": 0.35, "slope_of_the_layer's_initial_state_shifts_along_z_in_PBEsol_eV_per_nm": -0.35, "part of the line that is screening by the other layers, in the continuum model, eV": 0.03}, {"line": "O 1s", "layer": "amorphous Al₂O₃", "inner_atoms": 34, "of_which_a_hole_counts_in_the_mean": 3, "shift_eV": "the zero", "standard_deviation_of_their_initial_state_shifts_in_PBEsol_eV": 0.35, "slope_of_the_layer's_initial_state_shifts_along_z_in_PBEsol_eV_per_nm": 0.39, "part of the line that is screening by the other layers, in the continuum model, eV": -0.05}], "the_same_atoms_in_the_clean_stack": [{"atom": "O101", "place": "1.9 Å into the amorphous Al₂O₃ from interface 1", "bonds_angstrom": {"Al192": 1.777, "Al144": 1.946, "Al146": 1.967, "Al149": 2.245}, "iao_charge": -0.89, "O 1s shift, eV": {"HSE06": -0.44, "r²SCAN": -0.44, "PBEsol": -0.39}, "parts_of_PBEsol's_shift_eV": {"initial_state": -0.17, "final_state": -0.22}}, {"atom": "O87", "place": "1.8 Å into the amorphous Al₂O₃ from interface 1", "bonds_angstrom": {"Al148": 1.74, "Al166": 1.783}, "bond_angles_degrees": [146], "iao_charge": -0.93, "O 1s shift, eV": {"HSE06": -0.39, "r²SCAN": -0.4, "PBEsol": -0.41}, "parts_of_PBEsol's_shift_eV": {"initial_state": -0.06, "final_state": -0.35}}], "with_the_defect": [{"charge": "0", "net_spin_moment_mu_B": 0, "Fermi levels at which our DFT code's HSE06 has it lowest of the charges that stayed at the defect, in eV over the valence edge of amorphous InGaZn₄O₇ where that layer comes nearest, in a gap of 2.47 eV": [0.0, 2.47], "place": "2.1 Å into the amorphous Al₂O₃ from interface 1", "new_bonds_angstrom": {"O70–Al164": 2.1, "O87–In274": 2.32, "O101–In274": 2.04, "O234–In274": 2.05, "O261–In274": 2.02, "O269–In274": 2.13}, "atoms_with_a_hole": [{"atom": "In274", "which": "added", "place": "2.1 Å into the amorphous Al₂O₃ from interface 1", "bonds_angstrom": {"O261": 2.02, "O101": 2.035, "O234": 2.046, "O269": 2.126, "O87": 2.316}, "iao_charge": 1.25, "In 3d shift, eV": {"HSE06": 0.28, "r²SCAN": 0.33, "PBEsol": 0.36}, "parts_of_PBEsol's_shift_eV": {"initial_state": 0.06, "final_state": 0.3}, "size_check_eV": -0.03}, {"atom": "O101", "which": "bonded to the added In", "place": "1.9 Å into the amorphous Al₂O₃ from interface 1", "bonds_angstrom": {"Al144": 1.915, "Al146": 1.978, "In274": 2.035, "Al149": 2.091}, "iao_charge": -0.85, "O 1s shift, eV": {"HSE06": -0.56, "r²SCAN": -0.57, "PBEsol": -0.5}, "parts_of_PBEsol's_shift_eV": {"initial_state": 0.04, "final_state": -0.54}, "change_eV": {"HSE06": -0.11, "r²SCAN": -0.13, "PBEsol": -0.11}, "parts_of_PBEsol's_change_eV": {"initial_state": 0.21, "final_state": -0.32}, "size_check_eV": -0.05}, {"atom": "O87", "which": "bonded to the added In", "place": "1.8 Å into the amorphous Al₂O₃ from interface 1", "bonds_angstrom": {"Al148": 1.769, "Al166": 1.818, "In274": 2.316}, "bond_angles_degrees": [88, 127, 145], "iao_charge": -0.91, "O 1s shift, eV": {"HSE06": 0.03, "r²SCAN": 0.0, "PBEsol": -0.03}, "parts_of_PBEsol's_shift_eV": {"initial_state": 0.44, "final_state": -0.47}, "change_eV": {"HSE06": 0.42, "r²SCAN": 0.4, "PBEsol": 0.37}, "parts_of_PBEsol's_change_eV": {"initial_state": 0.5, "final_state": -0.13}, "size_check_eV": -0.03}], "near_atoms_angstrom": {"In274": [0.0, 0.0, 0.0], "O261": [-1.23, -1.56, 0.35], "O101": [1.89, -0.73, -0.2], "O234": [0.23, 1.72, 1.09], "O269": [0.19, -0.21, -2.11], "O87": [-2.03, 1.1, -0.22], "Al148": [-1.41, 2.32, 0.89], "Al146": [1.97, -0.73, -2.17], "Zn48": [-0.02, 1.74, -2.54], "Zn38": [-1.4, -1.56, -2.38], "Al186": [-0.47, -3.15, -0.06], "Al161": [1.88, 1.98, 1.71], "O94": [1.13, 2.77, -1.32], "O262": [2.27, 0.44, 2.44], "Al164": [-2.74, -1.42, 1.35], "O257": [3.1, 1.69, 0.44], "Al149": [3.37, -0.28, 1.21]}, "PBEsol's initial-state changes of the near atoms' lines, with no hole, eV": {"O261 1s": 0.04, "O101 1s": 0.21, "O234 1s": -0.06, "O269 1s": 0.03, "O87 1s": 0.5, "Al148 2p": 0.1, "Al146 2p": -0.07, "Zn48 2p": 0.04, "Zn38 2p": -0.09, "Al186 2p": 0.06, "Al161 2p": -0.13, "O94 1s": 0.1, "O262 1s": 0.08, "Al164 2p": -0.2, "O257 1s": 0.09, "Al149 2p": 0.05}}], "agreement_of_the_functionals_on_the_changes": {"margin": 0.1, "all methods": {"on_each_atom's_sign": {"agree": 2, "disagree": 0}, "on_each_pair's_order": {"agree": 1, "disagree": 0}}, "r²SCAN against HSE06": {"on_each_atom's_sign": {"agree": 2, "disagree": 0}, "on_each_pair's_order": {"agree": 1, "disagree": 0}, "mean_difference": -0.02, "mean_absolute_difference_as_percent_of_the_mean_size": 7.5, "mean_absolute_difference_in_changes_between_atoms_as_percent_of_their_mean_size": 0.0}, "PBEsol against HSE06": {"on_each_atom's_sign": {"agree": 2, "disagree": 0}, "on_each_pair's_order": {"agree": 1, "disagree": 0}, "mean_difference": -0.025, "mean_absolute_difference_as_percent_of_the_mean_size": 9.4, "mean_absolute_difference_in_changes_between_atoms_as_percent_of_their_mean_size": 9.4}}, "median minutes for one hole on 32 CPUs, with each functional starting from the last one's orbitals": {"PBEsol": 6.3, "r²SCAN": 5.2, "HSE06": 50.5}, "run_times": ["single points of the ground state in VASP, in PBEsol, then r²SCAN, then HSE06, 2 runs (273 atoms): 3,637 to 5,150 s each on 32 vCPUs (AMD EPYC, Intel Xeon).", "single points with a core hole in VASP, in PBEsol, then r²SCAN, then HSE06, 14 runs (273 atoms): 2,919 to 10,407 s each on 32 vCPUs (AMD EPYC, Intel Xeon)."]}